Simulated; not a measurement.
{"formula": "MgAl2GeN4", "space_group": "I-42m", "property": "relaxed structure and formation energy", "method": {"name": "r²SCAN", "program": "dft", "known_error": "On compounds other than oxides and halides in our tests, it missed measured formation enthalpies by 0.06 eV per atom and volumes by 1.6% on average. Its competing phases and elements may have used any of our builds. Put on one zero, their energies agreed within 0.13 meV per atom in nine of ten, but about one magnetic run in fifty ended in another state."}, "notes": ["A learned potential took the relaxation's first steps, and DFT finished it. No distortion of lower symmetry was looked for, except any that an order of spins or orbitals brings, so the crystal may be unstable against one.", "The hull is built from a list of measured and predicted phases of these elements, in the same method. Most of those were relaxed by a learned potential and then loosely by DFT, which in a few left the potential's cell as it was.", "The formation energy is relative to hcp Mg, fcc Al, diamond Ge and N₂ molecules.", "Our list of phases has no other structure of this formula, so none was compared.", "The gap in r²SCAN is typically 20 to 30% too narrow, by our tests."], "values": {"formation_energy_eV_per_atom": -1.145, "energy_above_hull_meV_per_atom": 38, "cohesive_energy_eV_per_atom": 5.14, "band_gap_eV": 3.95, "gap_is_direct": true, "least_direct_gap_eV": 3.95, "density_g_per_cm3": 3.89, "volume_Å3_per_atom": 11.04, "magnetic_order": "none", "dimensions_of_bonding": 3, "is_polar": false, "nearest_neighbours_Å": {"Ge–N": 1.87, "Al–N": 1.9, "Mg–N": 2.06}, "neighbours": {"Mg": "4 N at 2.06 Å [MgN₄ tetrahedron]", "Al": "4 N at 1.90 Å [AlN₄ tetrahedron, angles 107 to 114°]", "Ge": "4 N at 1.87 Å [GeN₄ tetrahedron, angles 104 to 112°]", "N": "1 Ge at 1.87 Å, 2 Al at 1.90 Å and 1 Mg at 2.06 Å"}, "shortest_distances_of_other_pairs_Å": {"Mg–Al": 3.13, "Al–Ge": 3.13, "Mg–Ge": 3.18, "Al–Al": 3.18}, "lowest_mixture_of_other_formulas": [{"formula": "AlN", "space_group": "P6_3mc", "share_of_atoms": 0.5, "formation_energy_eV_per_atom": -1.631, "structure_is_from": "the Materials Project"}, {"formula": "MgGeN2", "space_group": "Pna2_1", "share_of_atoms": 0.5, "formation_energy_eV_per_atom": -0.734, "structure_is_from": "the Materials Project"}], "energy_above_that_mixture_meV_per_atom": 38}, "structure": {"cell": {"a": 4.501, "c": 8.716}, "sites": [["Mg", "2a", 0, 0, 0], ["Al", "4d", 0, 0.5, 0.25], ["Ge", "2b", 0, 0, 0.5], ["N", "8i", 0.2318, 0.2318, 0.3687]], "relaxed_in": "r²SCAN", "before_relaxation": {"source": "a calculated one from the Alexandria database", "space_group": "I-42m", "cell": {"a": 4.537, "c": 8.797}, "sites": [["Mg", "2a", 0, 0, 0], ["Al", "4d", 0, 0.5, 0.25], ["Ge", "2b", 0, 0, 0.5], ["N", "8i", 0.232, 0.232, 0.3684]]}}, "notes_on_the_results": {"notes": ["Through its 4 N, Mg shares corners with 8 Al and 4 Ge. Through its 4 N, Al shares corners with 4 Mg, 4 Al (Al–N–Al 114°) and 4 Ge. Through its 4 N, Ge shares corners with 4 Mg and 8 Al.", "No moments survive from a start with parallel spins.", "The band gap is direct, at Γ."]}, "run_times": {"relaxation_and_ground_state": ["The learned potential PET-MAD, first guess at the structure, which DFT may not use (8 atoms): 17 s on 4 vCPUs (AMD EPYC).", "r²SCAN single point, 2 runs (8 atoms): 6 s (5×5×5 k-mesh, spin-polarised) and 13 s (432 k-points) on 4 vCPUs (Intel Xeon).", "r²SCAN relaxation (8 atoms, 5×5×5 k-mesh, 5 steps): 4 s on 4 vCPUs (AMD EPYC 9R45).", "r²SCAN single point with band energies, 2 runs (8 atoms, 5×5×5 k-mesh): 5 s (bands at 3 k-points) and 8 s (bands at 70 k-points) on 4 vCPUs (AMD EPYC).", "Together these used 3.5 vCPU-minutes."]}}